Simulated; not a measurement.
{"formula": "ScZrS", "space_group": "P4/nmm", "property": "relaxed structure and formation energy", "method": {"name": "r²SCAN", "program": "dft", "known_error": "On compounds other than oxides and halides in our tests, it missed measured formation enthalpies by 0.06 eV per atom and volumes by 1.6% on average. Its competing phases and elements may have used any of our builds. Put on one zero, their energies agreed within 0.13 meV per atom in nine of ten, but about one magnetic run in fifty ended in another state."}, "notes": ["A learned potential took the relaxation's first steps, and DFT finished it. No distortion of lower symmetry was looked for, except any that an order of spins or orbitals brings, so the crystal may be unstable against one.", "The hull is built from a list of measured and predicted phases of these elements, in the same method. Most of those were relaxed by a learned potential and then loosely by DFT, which in a few left the potential's cell as it was.", "In our tests the cohesive energies of 22 transition metals missed by 0.4 eV per atom on average, and a compound carries its elements' errors in proportion.", "The states at the Fermi level are averaged over about 0.1 eV.", "The formation energy is relative to hcp Sc (ferromagnetic in r²SCAN, unlike the real metal; the moments lower that metal by about 40 meV per Sc atom), ω-Zr (lower in r²SCAN than its usual form) and orthorhombic S₈.", "Our list of phases has no other structure of this formula, so none was compared."], "caution": "Some of these results are doubtful; see the notes after them.", "values": {"formation_energy_eV_per_atom": -1.333, "energy_above_hull_meV_per_atom": 83, "cohesive_energy_eV_per_atom": 5.56, "band_gap_eV": 0.0, "states_at_fermi_level_per_eV_per_atom": 0.79, "unenhanced_sommerfeld_coefficient_mJ_per_K2_per_mol_of_atoms": 1.87, "density_g_per_cm3": 4.64, "volume_Å3_per_atom": 20.05, "magnetic_order": "ferromagnetic", "kind_of_order_is_decided_in_this_method": true, "net_moment_μB_per_formula_unit": 0.35, "dimensions_of_bonding": 3, "is_polar": false, "nearest_neighbours_Å": {"Zr–S": 2.6, "Sc–S": 2.65}, "neighbours": {"Sc": "5 S (1 at 2.65 and 4 at 2.66 Å) and 5 Zr (1 at 3.42 and 4 at 3.43 Å)", "Zr": "1 S at 2.60 Å, 8 Zr (4 at 2.90 and 4 at 3.72 Å) and 5 Sc (1 at 3.42 and 4 at 3.43 Å)", "S": "1 Zr at 2.60 Å and 5 Sc (1 at 2.65 and 4 at 2.66 Å) [SZrSc₅ octahedron, angles 81 to 99°]"}, "shortest_distances_of_other_pairs_Å": {"Sc–Sc": 3.72}, "lowest_mixture_of_other_formulas": [{"formula": "ScS", "space_group": "P6_3/mmc", "share_of_atoms": 0.667, "formation_energy_eV_per_atom": -2.123, "structure_is_by_analogy": true}, {"formula": "Zr", "share_of_atoms": 0.333}], "energy_above_that_mixture_meV_per_atom": 83}, "structure": {"origin_choice": 2, "cell": {"a": 3.725, "c": 8.674}, "sites": [["Sc", "2c", 0.25, 0.25, 0.1756], ["Zr", "2c", 0.25, 0.25, 0.5702], ["S", "2c", 0.25, 0.25, 0.8701]], "relaxed_in": "r²SCAN", "before_relaxation": {"source": "a calculated one from the Alexandria database", "space_group": "P4/nmm", "origin_choice": 2, "cell": {"a": 3.723, "c": 8.718}, "sites": [["Sc", "2c", 0.25, 0.25, 0.1721], ["Zr", "2c", 0.25, 0.25, 0.5723], ["S", "2c", 0.25, 0.25, 0.8705]]}}, "notes_on_the_results": {"notes": ["Through its 5 S, Sc shares edges with 8 Sc, and corners with 4 Sc (Sc–S–Sc 163°). That count leaves out Zr.", "DFT often gives a metal weak moments that the real one lacks, so this one's may not be real."]}, "run_times": {"relaxation_and_ground_state": ["The learned potential PET-MAD, first guess at the structure, which DFT may not use (6 atoms): 13 s on 4 vCPUs (AMD EPYC).", "r²SCAN single point, 10 runs: from 6 s (6 atoms, 256 k-points, light settings) to 33 s (12 atoms, 128 k-points, spin-polarised, light settings) on 4 vCPUs (AMD EPYC), summing to 2.8 min.", "r²SCAN single point (12 atoms, 128 k-points, spin-polarised, light settings): 14 s on 16 vCPUs (AMD EPYC).", "r²SCAN relaxation, 2 runs (6 atoms, spin-polarised): 8 s (294 k-points, 4 steps) and 17 s (726 k-points, 6 steps) on 16 vCPUs (AMD EPYC).", "r²SCAN single point with band energies (6 atoms, 726 k-points, bands at 178 k-points, spin-polarised): 11 s on 16 vCPUs (AMD EPYC).", "Together these used 25 vCPU-minutes."]}}